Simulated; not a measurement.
{"subject": "Diffusion of Be along the (10-11)[1-210] symmetric tilt boundary of Ru (hcp)", "series": ["Solutes and the host's own atoms diffusing along the (10-11)[1-210] symmetric tilt boundary of Ru (hcp), in which the moving element changes", "Diffusion of Be along grain boundaries of Ru (hcp), in which the boundary changes", "Diffusion of Be along the (10-11)[1-210] symmetric tilt boundary of metals, in which the host changes"], "method": "Plane-wave PAW r²SCAN, at a cutoff of 450 eV, with no spin–orbit coupling, zero-point energy, tunnelling or entropy. The periodic cell has 140 sites and one defect, 8.3 Å from its images. Its size is fixed, as are the atoms at its second boundary, 14.4 Å away. The perfect crystal's cell has 96 sites, and meshes that are about as dense. A learned potential proposed the defect's forms and the hops between them, some of several atoms at once, within about 4.5 Å of the boundary. An optimiser of ours then relaxed on r²SCAN's forces the forms that might be lowest, and the forms and saddles of the lowest routes, aiming at 0.03 eV/Å, on 6 k-points and with a Gaussian smearing of 0.25 eV. Those runs had no spin. It passed by those of the host's hops that the potential, corrected by the case's DFT results, put about 0.3 eV or more under their route's top. Hops in which atoms pass from site to site in a ring round the cell were left out. Each relaxed hop was traced from end to end, in steps that move no atom by more than about 1 Å, so a short one may have no points but its ends and its top. No frequencies were calculated. Each energy is a single point on 29 k-points, with a search for lower electronic states, extrapolated from a smearing of 0.15 eV. There the program solves a few k-points and interpolates to the rest, and the search's trials take a coarser mesh. The other methods are such single points on r²SCAN's deciding structures, on 29 k-points, scaled to their own volume of Ru: PBEsol (360 eV, lengths × 0.9954) and RPBE (360 eV, lengths × 1.0116). Lengths, charges and moments are r²SCAN's. A route is a chain of hops that carries Be on without end, at least partly along the named direction, and its migration barrier is its highest point over that defect's lowest form. A guest and its vacancy or extra atom travel together, within about half the cell's width, so routes on which they part are left out. Each activation energy counts from the lowest state in its own cell, so where the boundary binds the mover it can have a higher one than the crystal and still carry more. An activation energy adds the cost of forming that defect from the lowest state of Be in the same cell, with the host's atoms taken from or given to the perfect crystal.", "known_errors": "In random cases without a gap, a second search, twice as hard and on another potential, changed the easiest direction's value by 0.03 eV on average (2% of the mean value), and by over 0.1 eV in 4 of 32, and the other direction's by 0.02 eV on average (1% of the mean value), and by over 0.1 eV in 3 of 32. In tests, mostly of metals' grain boundaries, a new search in a cell of about twice the area changed the easiest direction's value by 0.15 eV on average (8% of the mean value), and by over 0.1 eV in 7 of 12, and the other direction's by 0.13 eV on average (6% of the mean value), and by over 0.1 eV in 3 of 11. One ordered boundary or interface at 0 K isn't a real one, which is more disordered and has many routes.", "lab_check": "This sort missed its lab check, of activation energies in metals. Differences between guests in one metal were off by 0.41 eV, or 148% of their measured size. Differences between metals' self-diffusion were off by 0.50 eV, or 54% of their measured size. Most guests' measurements are of the triple product, which includes segregation, and were compared with the route's top over the guest in the perfect crystal. The median of three of our higher-energy boundaries stood for a polycrystal. Each was taken in its easiest direction, though a real polycrystal needs the harder ones too.", "clean_boundary": {"method": "r²SCAN", "crystal": "hcp", "disorientation_deg": 57.59, "energy_J_m2": 0.591, "excess_volume_A": 0.06, "work_of_separation_J_m2": 5.73, "roomiest_hole_radius_A": 1.89, "roomiest_hole_radius_in_the_bulk_A": 1.89, "repeat_in_coincidence_cells": 1, "found_by": "A search of 1,969 trials on interatomic potentials, ranked by the learned PET-MAD, varied the grains' slide, the boundary's number of atoms and its repeat, at the crystal's composition. r²SCAN relaxed the lowest candidates, and this is the lowest of those that ended soundly, or the simplest that ties with it."}, "in_the_perfect_crystal": [{"defect": "Be on a site", "searched": {"PET-MAD": {"starts": 5, "forms": 1}, "r²SCAN": {"forms": 1}}, "forms": [{"form": "A", "Be": {"neighbours_A": {"Ru": [2.63, 2.63, 2.63, 2.63, 2.63, 2.63, 2.69, 2.7, 2.7, 2.7, 2.7, 2.7]}, "next_atom_beyond_those_A": 3.78, "Voronoi_volume_A3": 13.3, "from_the_nearest_Ru_site_A": 0.0, "Bader_charge_e": 1.41}, "over_the_lowest_form_eV": {"r²SCAN": 0.0}}], "lowest_form_over_the_lowest_state_of_Be_here_eV": {"r²SCAN": 0.0, "PBEsol": 0.0, "RPBE": 0.0}}, {"defect": "Be in place of Ru, with one Ru vacancy", "searched": {"PET-MAD": {"starts": 40, "forms": 10, "paths": 28}, "r²SCAN": {"forms": 8, "paths": 2, "further_tops_looked_at": 1}}, "forms": [{"form": "A", "Be": {"neighbours_A": {"Ru": [2.58, 2.58, 2.62, 2.63, 2.63, 2.67, 2.67, 2.68, 2.68, 2.69, 2.69]}, "next_atom_beyond_those_A": 3.72, "Voronoi_volume_A3": 14.1, "from_the_nearest_Ru_site_A": 0.06, "Bader_charge_e": 1.38}, "emptiest_Ru_site_before_it_was_emptied": {"neighbours_A": {"Ru": [2.64, 2.64, 2.64, 2.64, 2.64, 2.64, 2.7, 2.7, 2.7, 2.7, 2.7, 2.7]}, "next_atom_beyond_those_A": 3.78, "Voronoi_volume_A3": 13.5}, "nearest_atom_to_that_site_now_A": 2.59, "Be_to_that_A": 2.7, "over_the_lowest_form_eV": {"r²SCAN": 0.0}}, {"form": "B", "Be": {"neighbours_A": {"Ru": [2.58, 2.58, 2.61, 2.61, 2.64, 2.65, 2.66, 2.66, 2.67, 2.71, 2.75]}, "next_atom_beyond_those_A": 3.73, "Voronoi_volume_A3": 14.1, "from_the_nearest_Ru_site_A": 0.09, "Bader_charge_e": 1.38}, "emptiest_Ru_site_before_it_was_emptied": {"neighbours_A": {"Ru": [2.64, 2.64, 2.64, 2.64, 2.64, 2.64, 2.7, 2.7, 2.7, 2.7, 2.7, 2.7]}, "next_atom_beyond_those_A": 3.78, "Voronoi_volume_A3": 13.5}, "nearest_atom_to_that_site_now_A": 2.61, "Be_to_that_A": 2.79, "over_the_lowest_form_eV": {"r²SCAN": 0.07}}, {"form": "C", "Be": {"neighbours_A": {"Ru": [2.62, 2.62, 2.62, 2.62, 2.65, 2.65, 2.66, 2.66, 2.7, 2.7, 2.72, 2.72]}, "next_atom_beyond_those_A": 3.75, "Voronoi_volume_A3": 13.3, "from_the_nearest_Ru_site_A": 0.04, "Bader_charge_e": 1.41}, "emptiest_Ru_site_before_it_was_emptied": {"neighbours_A": {"Ru": [2.64, 2.64, 2.64, 2.64, 2.64, 2.64, 2.7, 2.7, 2.7, 2.7, 2.7, 2.7]}, "next_atom_beyond_those_A": 3.78, "Voronoi_volume_A3": 13.5}, "nearest_atom_to_that_site_now_A": 2.61, "Be_to_that_A": 4.72, "over_the_lowest_form_eV": {"r²SCAN": 0.1}}], "lowest_form_over_the_lowest_state_of_Be_here_eV": {"r²SCAN": 2.67, "PBEsol": 2.88, "RPBE": 2.51}, "main_hops": [{"hop": 1, "between_forms": ["A", "A"], "atoms_that_move_A": [["Be", 2.77]], "Be_at_the_top": {"neighbours_A": {"Ru": [2.34, 2.34, 2.34, 2.34]}, "next_atom_beyond_those_A": 2.97, "Voronoi_volume_A3": 16.4, "Bader_charge_e": 1.54}, "top_over_its_two_ends_eV": {"r²SCAN": [0.68, 0.68]}, "top_over_the_lowest_form_eV": {"r²SCAN": 0.68}}, {"hop": 2, "between_forms": ["A", "B"], "atoms_that_move_A": [["Ru", 2.55]], "Ru_at_the_top": {"neighbours_A": {"Be": [2.34], "Ru": [2.4, 2.5, 2.62, 2.74, 2.78]}, "next_atom_beyond_those_A": 3.03, "Voronoi_volume_A3": 17.0, "Bader_charge_e": -0.29}, "top_over_its_two_ends_eV": {"r²SCAN": [1.66, 1.59]}, "top_over_the_lowest_form_eV": {"r²SCAN": 1.66}}], "lowest_route_in_any_direction": {"hops_in_a_repeat": 6, "repeat_A": 4.26, "highest_hop": 2, "migration_barrier_eV": {"r²SCAN": 1.66, "PBEsol": 1.72, "RPBE": 1.52}}}, {"defect": "Be as an interstitial, or on a site beside an interstitial Ru atom", "searched": {"PET-MAD": {"starts": 47, "forms": 3, "paths": 24}, "r²SCAN": {"forms": 1, "paths": 1}}, "forms": [{"form": "A", "Be": {"neighbours_A": {"Ru": [2.05, 2.05, 2.05, 2.05, 2.05, 2.05]}, "next_atom_beyond_those_A": 3.31, "Voronoi_volume_A3": 8.6, "from_the_nearest_Ru_site_A": 1.89, "Bader_charge_e": 1.49}, "over_the_lowest_form_eV": {"r²SCAN": 0.0}}], "lowest_form_over_the_lowest_state_of_Be_here_eV": {"r²SCAN": 1.98, "PBEsol": 2.08, "RPBE": 1.88}, "main_hops": [{"hop": 1, "between_forms": ["A", "A"], "atoms_that_move_A": [["Be", 2.13]], "Be_at_the_top": {"neighbours_A": {"Ru": [1.92, 1.92, 1.92]}, "next_atom_beyond_those_A": 2.61, "Voronoi_volume_A3": 9.7, "Bader_charge_e": 1.5}, "top_over_its_two_ends_eV": {"r²SCAN": [1.51, 1.51]}, "top_over_the_lowest_form_eV": {"r²SCAN": 1.51}}], "lowest_route_in_any_direction": {"hops_in_a_repeat": 2, "repeat_A": 4.26, "highest_hop": 1, "migration_barrier_eV": {"r²SCAN": 1.51, "PBEsol": 1.55, "RPBE": 1.42}}}], "at_the_boundary": [{"defect": "Be on a site", "searched": {"PET-MAD": {"starts": 22, "forms": 6}, "r²SCAN": {"forms": 1}}, "forms": [{"form": "A", "Be": {"height_A": 0.0, "neighbours_A": {"Ru": [2.49, 2.49, 2.57, 2.57, 2.57, 2.57, 2.58, 2.63, 2.63, 2.68, 2.69]}, "next_atom_beyond_those_A": 3.7, "Voronoi_volume_A3": 12.6, "from_the_nearest_Ru_site_A": 0.08, "Bader_charge_e": 1.46}, "over_the_lowest_form_eV": {"r²SCAN": 0.0}}], "lowest_form_over_the_lowest_state_of_Be_here_eV": {"r²SCAN": 0.0, "PBEsol": 0.0, "RPBE": 0.0}}, {"defect": "Be in place of Ru, with one Ru vacancy", "searched": {"PET-MAD": {"starts": 134, "forms": 108, "paths": 303}, "r²SCAN": {"forms": 10, "paths": 9, "further_tops_looked_at": 3}}, "forms": [{"form": "A", "Be": {"height_A": 0.0, "neighbours_A": {"Ru": [2.45, 2.45, 2.53, 2.53, 2.56, 2.59, 2.59, 2.6, 2.6, 2.68]}, "next_atom_beyond_those_A": 3.64, "Voronoi_volume_A3": 13.1, "from_the_nearest_Ru_site_A": 0.1, "Bader_charge_e": 1.47}, "emptiest_Ru_site_before_it_was_emptied": {"height_A": 0.0, "neighbours_A": {"Ru": [2.53, 2.53, 2.61, 2.61, 2.61, 2.61, 2.62, 2.62, 2.62, 2.7, 2.7]}, "next_atom_beyond_those_A": 3.7, "Voronoi_volume_A3": 13.0}, "nearest_atom_to_that_site_now_A": 2.4, "Be_to_that_A": 2.79, "over_the_lowest_form_eV": {"r²SCAN": 0.0}}, {"form": "B", "Be": {"height_A": 0.0, "neighbours_A": {"Ru": [2.47, 2.47, 2.55, 2.55, 2.56, 2.56, 2.59, 2.62, 2.63, 2.69, 2.71]}, "next_atom_beyond_those_A": 3.69, "Voronoi_volume_A3": 12.5, "from_the_nearest_Ru_site_A": 0.08, "Bader_charge_e": 1.49}, "emptiest_Ru_site_before_it_was_emptied": {"height_A": 0.0, "neighbours_A": {"Ru": [2.53, 2.53, 2.61, 2.61, 2.61, 2.61, 2.62, 2.62, 2.62, 2.7, 2.7]}, "next_atom_beyond_those_A": 3.7, "Voronoi_volume_A3": 13.0}, "nearest_atom_to_that_site_now_A": 2.4, "Be_to_that_A": 4.97, "over_the_lowest_form_eV": {"r²SCAN": 0.08}}, {"form": "C", "Be": {"height_A": 0.0, "neighbours_A": {"Ru": [2.45, 2.48, 2.56, 2.56, 2.57, 2.6, 2.61, 2.62, 2.63, 2.67, 2.69]}, "next_atom_beyond_those_A": 3.69, "Voronoi_volume_A3": 12.5, "from_the_nearest_Ru_site_A": 0.05, "Bader_charge_e": 1.46}, "emptiest_Ru_site_before_it_was_emptied": {"height_A": 2.28, "neighbours_A": {"Ru": [2.53, 2.61, 2.63, 2.63, 2.68, 2.68, 2.68, 2.68, 2.7, 2.7, 2.89, 2.89]}, "next_atom_beyond_those_A": 3.7, "Voronoi_volume_A3": 13.7}, "nearest_atom_to_that_site_now_A": 2.38, "Be_to_that_A": 4.57, "over_the_lowest_form_eV": {"r²SCAN": 0.43}}, {"form": "D", "Be": {"height_A": 1.94, "neighbours_A": {"Ru": [2.52, 2.58, 2.61, 2.63, 2.64, 2.67, 2.68, 2.7, 2.71, 2.72, 2.72]}, "next_atom_beyond_those_A": 3.69, "Voronoi_volume_A3": 14.0, "from_the_nearest_Ru_site_A": 0.1, "Bader_charge_e": 1.35}, "emptiest_Ru_site_before_it_was_emptied": {"height_A": 0.0, "neighbours_A": {"Ru": [2.53, 2.53, 2.61, 2.61, 2.61, 2.61, 2.62, 2.62, 2.62, 2.7, 2.7]}, "next_atom_beyond_those_A": 3.7, "Voronoi_volume_A3": 13.0}, "nearest_atom_to_that_site_now_A": 2.39, "Be_to_that_A": 2.68, "over_the_lowest_form_eV": {"r²SCAN": 0.58}}, {"form": "E", "Be": {"height_A": 0.01, "neighbours_A": {"Ru": [2.47, 2.49, 2.53, 2.55, 2.57, 2.6, 2.61, 2.62, 2.64, 2.64]}, "next_atom_beyond_those_A": 3.67, "Voronoi_volume_A3": 13.4, "from_the_nearest_Ru_site_A": 0.09, "Bader_charge_e": 1.43}, "emptiest_Ru_site_before_it_was_emptied": {"height_A": 1.88, "neighbours_A": {"Ru": [2.61, 2.61, 2.61, 2.67, 2.68, 2.68, 2.7, 2.7, 2.72, 2.72, 2.72, 2.72]}, "next_atom_beyond_those_A": 3.76, "Voronoi_volume_A3": 13.6}, "nearest_atom_to_that_site_now_A": 2.46, "Be_to_that_A": 2.61, "over_the_lowest_form_eV": {"r²SCAN": 0.61}}, {"form": "F", "Be": {"height_A": 2.0, "neighbours_A": {"Ru": [2.57, 2.57, 2.58, 2.58, 2.62, 2.62, 2.66, 2.67, 2.69, 2.71, 2.81]}, "next_atom_beyond_those_A": 3.7, "Voronoi_volume_A3": 14.1, "from_the_nearest_Ru_site_A": 0.12, "Bader_charge_e": 1.41}, "emptiest_Ru_site_before_it_was_emptied": {"height_A": 0.0, "neighbours_A": {"Ru": [2.62, 2.62, 2.62, 2.7, 2.7, 2.72, 2.72, 2.72, 2.72, 2.89, 2.89, 2.89, 2.89]}, "next_atom_beyond_those_A": 3.77, "Voronoi_volume_A3": 14.1}, "nearest_atom_to_that_site_now_A": 2.52, "Be_to_that_A": 2.81, "over_the_lowest_form_eV": {"r²SCAN": 1.34}}, {"form": "G", "Be": {"height_A": 0.14, "neighbours_A": {"Ru": [2.52, 2.56, 2.61, 2.62, 2.66, 2.66, 2.73, 2.75, 2.79, 2.81, 2.94, 3.0]}, "next_atom_beyond_those_A": 3.74, "Voronoi_volume_A3": 14.5, "from_the_nearest_Ru_site_A": 0.17, "Bader_charge_e": 1.39}, "emptiest_Ru_site_before_it_was_emptied": {"height_A": 1.88, "neighbours_A": {"Ru": [2.61, 2.61, 2.61, 2.67, 2.68, 2.68, 2.7, 2.7, 2.72, 2.72, 2.72, 2.72]}, "next_atom_beyond_those_A": 3.76, "Voronoi_volume_A3": 13.6}, "nearest_atom_to_that_site_now_A": 2.49, "Be_to_that_A": 2.89, "over_the_lowest_form_eV": {"r²SCAN": 1.39}}], "lowest_form_over_the_lowest_state_of_Be_here_eV": {"r²SCAN": 1.99, "PBEsol": 2.13, "RPBE": 1.87}, "main_hops": [{"hop": 1, "between_forms": ["D", "E"], "atoms_that_move_A": [["Be", 2.68]], "Be_at_the_top": {"height_A": 0.81, "neighbours_A": {"Ru": [2.26, 2.33, 2.38, 2.39]}, "next_atom_beyond_those_A": 2.76, "Voronoi_volume_A3": 15.9, "Bader_charge_e": 1.54}, "top_over_its_two_ends_eV": {"r²SCAN": [0.74, 0.72]}, "top_over_the_lowest_form_eV": {"r²SCAN": 1.32}}, {"hop": 2, "between_forms": ["F", "G"], "atoms_that_move_A": [["Be", 2.97]], "Be_at_the_top": {"height_A": 1.05, "neighbours_A": {"Ru": [2.31, 2.35, 2.39, 2.4]}, "next_atom_beyond_those_A": 2.88, "Voronoi_volume_A3": 16.7, "Bader_charge_e": 1.53}, "top_over_its_two_ends_eV": {"r²SCAN": [0.59, 0.55]}, "top_over_the_lowest_form_eV": {"r²SCAN": 1.94}}, {"hop": 3, "between_forms": ["E", "C"], "atoms_that_move_A": [["Ru", 2.54]], "Ru_at_the_top": {"height_A": 1.91, "neighbours_A": {"Ru": [2.5, 2.51, 2.53, 2.53]}, "next_atom_beyond_those_A": 2.86, "Voronoi_volume_A3": 17.1, "Bader_charge_e": 0.03}, "top_over_its_two_ends_eV": {"r²SCAN": [1.33, 1.51]}, "top_over_the_lowest_form_eV": {"r²SCAN": 1.94}}, {"hop": 4, "between_forms": ["D", "F"], "atoms_that_move_A": [["Ru", 2.55]], "Ru_at_the_top": {"height_A": 0.2, "neighbours_A": {"Be": [2.37], "Ru": [2.4, 2.51, 2.6, 2.66, 2.83, 2.94]}, "next_atom_beyond_those_A": 3.07, "Voronoi_volume_A3": 16.8, "Bader_charge_e": -0.28}, "top_over_its_two_ends_eV": {"r²SCAN": [1.85, 1.09]}, "top_over_the_lowest_form_eV": {"r²SCAN": 2.43}}], "lowest_route_along_[1-210]": {"hops_in_a_repeat": 6, "repeat_A": {"[1-210]": 2.7, "[10-1-2]": 0.0}, "highest_hop": 3, "migration_barrier_eV": {"r²SCAN": 1.94, "PBEsol": 2.02, "RPBE": 1.79}}, "lowest_route_along_[10-1-2]": {"hops_in_a_repeat": 9, "repeat_A": {"[1-210]": 1.35, "[10-1-2]": 4.86}, "highest_hop": 4, "migration_barrier_eV": {"r²SCAN": 2.43, "PBEsol": 2.54, "RPBE": 2.24}}}, {"defect": "Be as an interstitial, or on a site beside an interstitial Ru atom", "searched": {"PET-MAD": {"starts": 120, "forms": 18, "paths": 67}, "r²SCAN": {"forms": 4, "paths": 4, "further_tops_looked_at": 3}}, "forms": [{"form": "A", "Be": {"height_A": 1.59, "neighbours_A": {"Ru": [2.05, 2.07, 2.07, 2.13, 2.13, 2.43]}, "next_atom_beyond_those_A": 3.0, "Voronoi_volume_A3": 9.9, "from_the_nearest_Ru_site_A": 1.6, "Bader_charge_e": 1.5}, "over_the_lowest_form_eV": {"r²SCAN": 0.0}}, {"form": "B", "Be": {"height_A": 3.0, "neighbours_A": {"Ru": [2.06, 2.07, 2.07, 2.09, 2.09, 2.1]}, "next_atom_beyond_those_A": 3.06, "Voronoi_volume_A3": 9.0, "from_the_nearest_Ru_site_A": 1.81, "Bader_charge_e": 1.48}, "over_the_lowest_form_eV": {"r²SCAN": 0.51}}, {"form": "C", "Be": {"height_A": 0.01, "neighbours_A": {"Ru": [2.01, 2.01, 2.07, 2.07, 2.08, 2.08]}, "next_atom_beyond_those_A": 3.26, "Voronoi_volume_A3": 8.7, "from_the_nearest_Ru_site_A": 1.78, "Bader_charge_e": 1.5}, "over_the_lowest_form_eV": {"r²SCAN": 0.84}}], "lowest_form_over_the_lowest_state_of_Be_here_eV": {"r²SCAN": 2.05, "PBEsol": 2.14, "RPBE": 1.92}, "main_hops": [{"hop": 1, "between_forms": ["A", "C"], "atoms_that_move_A": [["Be", 2.42]], "Be_at_the_top": {"height_A": 0.85, "neighbours_A": {"Ru": [1.93, 1.95, 2.16, 2.25, 2.43]}, "next_atom_beyond_those_A": 2.71, "Voronoi_volume_A3": 10.4, "Bader_charge_e": 1.49}, "top_over_its_two_ends_eV": {"r²SCAN": [1.31, 0.46]}, "top_over_the_lowest_form_eV": {"r²SCAN": 1.31}}, {"hop": 2, "between_forms": ["A", "B"], "atoms_that_move_A": [["Be", 2.55]], "Be_at_the_top": {"height_A": 2.54, "neighbours_A": {"Ru": [1.94, 1.94, 1.95]}, "next_atom_beyond_those_A": 2.52, "Voronoi_volume_A3": 9.9, "Bader_charge_e": 1.5}, "top_over_its_two_ends_eV": {"r²SCAN": [1.97, 1.46]}, "top_over_the_lowest_form_eV": {"r²SCAN": 1.97}}], "lowest_route_along_[1-210]": {"hops_in_a_repeat": 2, "repeat_A": {"[1-210]": 2.7, "[10-1-2]": 0.0}, "highest_hop": 1, "migration_barrier_eV": {"r²SCAN": 1.31, "PBEsol": 1.34, "RPBE": 1.22}}, "lowest_route_along_[10-1-2]": {"hops_in_a_repeat": 2, "repeat_A": {"[1-210]": 1.35, "[10-1-2]": 4.86}, "highest_hop": 2, "migration_barrier_eV": {"r²SCAN": 1.97, "PBEsol": 2.04, "RPBE": 1.87}}}], "result": {"in the perfect crystal": {"carried_in_r²SCAN_by": "Be as an interstitial, or on a site beside an interstitial Ru atom", "activation_energy_eV": {"r²SCAN": 3.49, "PBEsol": 3.63, "RPBE": 3.31}}, "along [1-210]": {"carried_in_r²SCAN_by": "Be as an interstitial, or on a site beside an interstitial Ru atom", "activation_energy_eV": {"r²SCAN": 3.35, "PBEsol": 3.48, "RPBE": 3.14}}, "along [10-1-2]": {"carried_in_r²SCAN_by": "Be as an interstitial, or on a site beside an interstitial Ru atom", "activation_energy_eV": {"r²SCAN": 4.02, "PBEsol": 4.18, "RPBE": 3.79}}, "easiest_top_over_the_lowest_state_in_the_perfect_crystal_eV": {"r²SCAN": 2.47, "PBEsol": 2.58, "RPBE": 2.33}, "easiest_direction_less_the_perfect_crystal_eV": {"r²SCAN": -0.14, "PBEsol": -0.15, "RPBE": -0.16}, "with_the_segregation_energy_counted": {"about": "That difference plus the segregation energy is the change in the activation energy of the flux of Be, while it's dilute and in equilibrium with the perfect crystal. A strongly bound one soon fills its sites, and then gains less."}, "log10_rates": {"about": "The common logarithm of (kT/h) exp(−E/kT), per second, with that activation energy as E. The prefactor is assumed, and entropies and correlation are left out, so it may be off by a few powers of ten.", "at_100_C": {"easiest direction": {"r²SCAN": -32.4, "PBEsol": -34.1, "RPBE": -29.5, "spread": 4.6}, "perfect crystal": {"r²SCAN": -34.2, "PBEsol": -36.1, "RPBE": -31.8, "spread": 4.3}}, "at_400_C": {"easiest direction": {"r²SCAN": -11.9, "PBEsol": -12.9, "RPBE": -10.4, "spread": 2.5}, "perfect crystal": {"r²SCAN": -13.0, "PBEsol": -14.0, "RPBE": -11.6, "spread": 2.4}}}}, "structures": {"of": "Be as an interstitial, or on a site beside an interstitial Ru atom, at the boundary, relaxed in r²SCAN", "cell_A": [[6.7603, -4.8633, 0.0], [6.7603, 4.8633, 0.0], [0.0, 0.0, 28.8611]], "boundary_at_z_A": 14.43, "symbols": "Ru Ru Ru Ru Ru Ru Ru Ru Ru Ru Ru Ru Ru Ru Ru Ru Ru Ru Ru Ru Ru Ru Ru Ru Ru Ru Ru Ru Ru Ru Ru Ru Ru Ru Ru Ru Ru Ru Ru Ru Ru Ru Ru Ru Ru Ru Ru Ru Ru Ru Ru Ru Ru Ru Ru Ru Ru Ru Ru Ru Ru Ru Ru Ru Ru Ru Ru Ru Ru Ru Ru Ru Ru Ru Ru Ru Ru Ru Ru Ru Ru Ru Ru Ru Ru Ru Ru Ru Ru Ru Ru Ru Ru Ru Ru Ru Ru Ru Ru Ru Ru Ru Ru Ru Ru Ru Ru Ru Ru Ru Ru Ru Ru Ru Ru Ru Ru Ru Ru Ru Ru Ru Ru Ru Ru Ru Ru Ru Ru Ru Ru Ru Ru Ru Ru Ru Ru Ru Ru Ru Be", "lowest_form_A": [[2.03, 2.2, 0.0], [0.68, 4.43, 0.0], [0.68, 0.77, 1.88], [0.68, 0.77, 26.98], [4.73, 2.2, 0.0], [3.38, 4.43, 0.0], [3.38, 0.77, 1.88], [3.38, 0.77, 26.98], [7.44, 2.2, 0.0], [6.08, 4.43, 0.0], [6.08, 0.77, 1.88], [6.08, 0.77, 26.98], [10.14, 2.2, 0.0], [8.79, 4.43, 0.0], [8.79, 0.77, 1.88], [8.79, 0.77, 26.98], [12.84, 2.2, 0.0], [11.49, 4.43, 0.0], [11.49, 0.77, 1.88], [11.49, 0.77, 26.98], [0.67, 3.35, 2.27], [2.03, 1.86, 3.96], [-0.68, 4.48, 4.29], [0.68, 3.0, 6.0], [2.03, 0.75, 6.35], [-0.68, 4.13, 8.04], [0.67, 1.88, 8.39], [2.02, 0.4, 10.11], [-0.68, 3.01, 10.42], [0.65, 1.52, 12.12], [0.62, 4.15, 12.46], [-0.67, 2.66, 14.39], [0.6, 4.16, 16.36], [0.57, 1.36, 16.82], [-0.68, 2.98, 18.44], [2.02, 0.34, 18.76], [0.68, 1.86, 20.47], [-0.68, 4.1, 20.82], [2.03, 0.73, 22.52], [0.68, 2.97, 22.86], [-0.68, 4.46, 24.58], [2.03, 1.85, 24.9], [0.68, 3.34, 26.59], [3.38, 3.35, 2.27], [4.73, 1.86, 3.96], [2.03, 4.48, 4.29], [3.38, 3.0, 6.0], [4.73, 0.75, 6.34], [2.03, 4.13, 8.04], [3.38, 1.88, 8.39], [4.74, 0.39, 10.09], [2.02, 3.02, 10.42], [3.4, 1.52, 12.12], [3.43, 4.15, 12.46], [2.02, 2.7, 13.98], [3.36, 0.43, 14.43], [3.45, 4.16, 16.36], [3.48, 1.36, 16.82], [2.02, 2.98, 18.42], [4.75, 0.35, 18.78], [3.37, 1.86, 20.47], [2.03, 4.09, 20.81], [4.73, 0.73, 22.52], [3.38, 2.97, 22.86], [2.03, 4.46, 24.58], [4.73, 1.85, 24.9], [3.38, 3.34, 26.59], [6.08, 3.35, 2.27], [7.44, 1.86, 3.96], [4.73, 4.48, 4.29], [6.08, 3.0, 6.0], [7.44, 0.76, 6.34], [4.73, 4.13, 8.04], [6.08, 1.88, 8.39], [7.43, 0.4, 10.1], [4.73, 3.01, 10.42], [6.07, 1.54, 12.13], [6.08, 4.12, 12.53], [4.72, 2.66, 14.39], [6.07, 0.42, 14.42], [6.06, 4.03, 16.29], [6.07, 1.51, 16.73], [4.73, 2.98, 18.44], [7.43, 0.36, 18.76], [6.09, 1.85, 20.48], [4.73, 4.1, 20.82], [7.44, 0.73, 22.52], [6.08, 2.97, 22.86], [4.73, 4.46, 24.58], [7.44, 1.85, 24.9], [6.08, 3.34, 26.59], [8.79, 3.35, 2.27], [10.14, 1.86, 3.96], [7.43, 4.48, 4.28], [8.79, 3.0, 6.0], [10.14, 0.76, 6.34], [7.44, 4.13, 8.05], [8.78, 1.89, 8.39], [10.14, 0.4, 10.1], [7.43, 3.02, 10.43], [8.78, 1.54, 12.13], [8.78, 4.11, 12.54], [7.44, 2.66, 14.42], [8.78, 0.4, 14.41], [8.78, 4.05, 16.32], [8.79, 1.49, 16.7], [7.43, 2.97, 18.42], [10.14, 0.36, 18.76], [8.78, 1.85, 20.46], [7.43, 4.09, 20.82], [10.14, 0.73, 22.52], [8.79, 2.98, 22.86], [7.44, 4.46, 24.58], [10.14, 1.85, 24.9], [8.79, 3.34, 26.59], [11.49, 3.35, 2.27], [12.84, 1.86, 3.96], [10.14, 4.48, 4.28], [11.49, 3.0, 6.0], [12.84, 0.75, 6.34], [10.14, 4.13, 8.05], [11.49, 1.88, 8.39], [12.83, 0.39, 10.09], [10.14, 3.02, 10.43], [11.5, 1.54, 12.13], [11.48, 4.12, 12.53], [10.13, 2.66, 14.42], [11.5, 0.42, 14.42], [11.5, 4.03, 16.29], [11.5, 1.51, 16.73], [10.14, 2.97, 18.42], [12.82, 0.35, 18.78], [11.48, 1.85, 20.48], [10.14, 4.09, 20.82], [12.84, 0.73, 22.52], [11.49, 2.97, 22.86], [10.14, 4.46, 24.58], [12.84, 1.85, 24.9], [11.49, 3.34, 26.59], [0.68, 0.43, 14.43], [2.02, 2.6, 16.02]], "top_of_the_easiest_route_A": [[2.03, 2.2, 0.0], [0.68, 4.43, 0.0], [0.68, 0.77, 1.88], [0.68, 0.77, 26.98], [4.73, 2.2, 0.0], [3.38, 4.43, 0.0], [3.38, 0.77, 1.88], [3.38, 0.77, 26.98], [7.44, 2.2, 0.0], [6.08, 4.43, 0.0], [6.08, 0.77, 1.88], [6.08, 0.77, 26.98], [10.14, 2.2, 0.0], [8.79, 4.43, 0.0], [8.79, 0.77, 1.88], [8.79, 0.77, 26.98], [12.84, 2.2, 0.0], [11.49, 4.43, 0.0], [11.49, 0.77, 1.88], [11.49, 0.77, 26.98], [0.68, 3.34, 2.27], [2.04, 1.84, 3.96], [-0.66, 4.46, 4.28], [0.7, 2.96, 5.99], [2.05, 0.72, 6.34], [-0.64, 4.08, 8.03], [0.7, 1.84, 8.38], [2.06, 0.34, 10.09], [-0.64, 2.96, 10.41], [0.71, 1.46, 12.1], [0.69, 4.05, 12.5], [-0.81, 2.56, 14.29], [0.51, 4.36, 16.69], [0.62, 1.49, 16.77], [-0.73, 3.01, 18.47], [2.0, 0.4, 18.74], [0.64, 1.89, 20.47], [-0.72, 4.14, 20.83], [2.0, 0.76, 22.52], [0.66, 3.0, 22.86], [-0.69, 4.48, 24.58], [2.02, 1.87, 24.9], [0.67, 3.35, 26.59], [3.39, 3.34, 2.27], [4.74, 1.84, 3.96], [2.04, 4.46, 4.28], [3.4, 2.96, 6.0], [4.75, 0.72, 6.34], [2.05, 4.09, 8.04], [3.41, 1.84, 8.38], [4.78, 0.34, 10.07], [2.06, 2.96, 10.4], [3.46, 1.41, 12.04], [3.44, 4.1, 12.42], [2.32, 2.5, 13.99], [3.44, 0.32, 14.4], [3.32, 4.1, 16.33], [3.32, 1.53, 16.68], [1.99, 3.02, 18.44], [4.69, 0.42, 18.75], [3.34, 1.9, 20.48], [2.01, 4.14, 20.83], [4.71, 0.76, 22.52], [3.36, 3.0, 22.87], [2.01, 4.48, 24.58], [4.72, 1.87, 24.9], [3.37, 3.35, 26.59], [6.09, 3.34, 2.27], [7.45, 1.84, 3.96], [4.74, 4.46, 4.28], [6.1, 2.96, 5.99], [7.46, 0.72, 6.34], [4.76, 4.08, 8.04], [6.12, 1.84, 8.38], [7.47, 0.34, 10.11], [4.77, 2.97, 10.41], [6.12, 1.48, 12.14], [6.12, 4.06, 12.52], [4.81, 2.59, 14.45], [6.12, 0.34, 14.45], [6.06, 4.12, 16.31], [5.98, 1.62, 16.68], [4.68, 3.02, 18.43], [7.41, 0.46, 18.91], [6.03, 1.91, 20.49], [4.7, 4.14, 20.82], [7.41, 0.77, 22.52], [6.06, 3.01, 22.87], [4.72, 4.49, 24.58], [7.42, 1.87, 24.9], [6.08, 3.35, 26.59], [8.79, 3.34, 2.27], [10.15, 1.84, 3.96], [7.45, 4.46, 4.28], [8.81, 2.96, 5.99], [10.16, 0.72, 6.34], [7.46, 4.08, 8.04], [8.81, 1.84, 8.38], [10.17, 0.34, 10.07], [7.46, 2.96, 10.43], [8.82, 1.47, 12.14], [8.82, 4.04, 12.52], [7.45, 2.63, 14.39], [8.77, 0.32, 14.44], [8.75, 4.12, 16.32], [8.77, 1.56, 16.7], [7.4, 3.02, 18.42], [10.1, 0.4, 18.75], [8.78, 1.91, 20.5], [7.41, 4.14, 20.82], [10.12, 0.76, 22.53], [8.77, 3.01, 22.87], [7.42, 4.49, 24.58], [10.13, 1.87, 24.9], [8.78, 3.35, 26.59], [11.5, 3.34, 2.27], [12.86, 1.84, 3.96], [10.15, 4.46, 4.28], [11.51, 2.96, 5.99], [12.86, 0.72, 6.34], [10.17, 4.08, 8.04], [11.52, 1.84, 8.38], [12.87, 0.34, 10.09], [10.17, 2.96, 10.43], [11.54, 1.48, 12.13], [11.54, 4.06, 12.48], [10.11, 2.57, 14.45], [11.46, 0.35, 14.42], [11.46, 4.08, 16.33], [11.46, 1.51, 16.7], [10.12, 3.02, 18.43], [12.79, 0.4, 18.75], [11.45, 1.89, 20.48], [10.12, 4.14, 20.81], [12.82, 0.76, 22.52], [11.47, 3.0, 22.87], [10.12, 4.49, 24.58], [12.83, 1.87, 24.9], [11.48, 3.35, 26.59], [0.69, 0.41, 14.41], [1.03, 3.12, 15.28]]}, "run_times": ["search for forms and paths on the learned potential PET-MAD, 21 runs (95 to 141 atoms): 2 to 407 s each on 8 vCPUs (AMD EPYC, Intel Xeon).", "search for forms and paths on the learned potential PET-MAD, 2 runs (139 to 141 atoms): 968 to 1,754 s each on 16 vCPUs (AMD EPYC).", "force constants on the learned potential PET-MAD, from which DFT's optimiser starts, 14 runs (139 to 141 atoms): 35 to 113 s each on 8 vCPUs (AMD EPYC, Intel Xeon).", "r²SCAN relaxations of forms, paths and saddles in the DFT code, 16 runs (139 to 141 atoms): 13 to 105 s each on one H100.", "r²SCAN single point, with a search for lower electronic states, in the DFT code, 17 runs (139 to 141 atoms): 46 to 63 s each on one H100.", "PBEsol stresses of the perfect crystal, for its lattice, in the DFT code (2 atoms): 13 s on 16 vCPUs (AMD EPYC).", "PBEsol single point, with a search for lower electronic states, in the DFT code, 7 runs (139 to 141 atoms): 22 to 26 s each on one H100.", "RPBE stresses of the perfect crystal, for its lattice, in the DFT code (2 atoms): 13 s on 16 vCPUs (AMD EPYC).", "RPBE single point, with a search for lower electronic states, in the DFT code, 7 runs (139 to 141 atoms): 23 to 31 s each on one H100.", "r²SCAN single point, with a search for lower electronic states, in the DFT code (140 atoms): 725 s on 16 vCPUs (AMD EPYC).", "PBEsol single point, with a search for lower electronic states, in the DFT code (140 atoms): 348 s on 16 vCPUs (AMD EPYC).", "RPBE single point, with a search for lower electronic states, in the DFT code (140 atoms): 343 s on 16 vCPUs (AMD EPYC).", "r²SCAN relaxations of forms, paths and saddles in the DFT code, 12 runs (95 to 97 atoms): 232 to 610 s each on 8 vCPUs (AMD EPYC 9755).", "r²SCAN single point, with a search for lower electronic states, in the DFT code, 9 runs (95 to 97 atoms): 676 to 1,667 s each on 8 vCPUs (AMD EPYC, AMD EPYC 9755).", "PBEsol single point, with a search for lower electronic states, in the DFT code, 6 runs (95 to 97 atoms): 238 to 607 s each on 8 vCPUs (AMD EPYC, AMD EPYC 9755).", "RPBE single point, with a search for lower electronic states, in the DFT code, 6 runs (95 to 97 atoms): 251 to 556 s each on 8 vCPUs (AMD EPYC, AMD EPYC 9755)."]}